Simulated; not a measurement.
{"formula": "Ta2Ge", "space_group": "Pnma", "property": "dilute substitutional solute", "of": {"solute": "Au"}, "method": {"name": "r²SCAN supercell, relaxed in a fixed cell and corrected for its strain", "program": "dft", "known_error": "In pure non-magnetic metals, plain r²SCAN missed 22 measured heats of solution by 0.13 eV on average and up to 0.5, 32 changes of volume by 0.6 Å³ and up to 3.8, with transition metals' the worst, and 18 bindings with a vacancy by 0.07 eV and up to 0.2, and all three heats at saturation were 0.3 to 0.7 eV too high; no compound was checked."}, "notes": ["One atom of Au took the place of one of Ge or Ta in a supercell of 48 atoms that repeats every 9.8 Å, and the atoms were relaxed in the fixed cell. Each of three unlike sites was calculated.", "An element's sites are numbered in the order in which the structure lists them.", "The values leave out spin–orbit coupling."], "values": {"replaces": "Ge", "heat_of_solution_from_its_element_eV": 0.43, "chemical_potential_of_the_replaced_atom_for_that_heat_from_its_element_eV": -0.87, "heat_of_solution_at_saturation_eV": 0.63, "change_of_volume_Å3_per_solute_atom": 4.4}, "structure": {"cell": {"a": 6.804, "b": 3.522, "c": 8.443}, "sites": [["Ta", "4c", 0.0444, 0.25, 0.169], ["Ta", "4c", 0.1393, 0.25, 0.563], ["Ge", "4c", 0.2493, 0.25, 0.8584]], "relaxed_in": "r²SCAN", "starting_structure": "a calculated one from the Open Quantum Materials Database"}, "ground_state": {"method": "r²SCAN", "program": "dft", "energy_above_hull_meV_per_atom": 6, "magnetic_order": "none"}, "notes_on_the_results": {"notes": ["Its heat of solution on Ge is 0.43 eV, counted from fcc Au (space group Fm-3m). That is for the growth of the host that favours the solute most, with a chemical potential, counted from the element at 0 K, of −0.87 eV for Ge, in equilibrium with solid Ta₅Ge₃ from our own calculations and solid Ta₃Ge from the Materials Project. The heat would be 1.95 eV on Ta2 and 2.04 eV on Ta1, in the growth that favours each. At saturation the heat on Ge is 0.63 eV, with chemical potentials, counted from the elements at 0 K, of −0.21 eV for Au and −0.87 eV for Ge, in equilibrium with solid Ta₅Ge₃ from our own calculations, solid Ta₃Ge from the Materials Project and solid Ta₃Au₂ (structure by analogy). That heat depends on how stable solid Ta₅Ge₃ and solid Ta₃Au₂ really are, for which only a predicted structure was used. The higher the heat at saturation, the less dissolves.", "With the Au on Ge, relaxing moves the nearest atoms: 9 Ta by 0.05 Å outwards on average. The Au ends 0.05 Å off the site, and as nearest neighbours has 9 Ta at 2.64 to 2.98 Å. By the cell's stress and the host's bulk modulus, each atom of Au would swell the crystal by 4.4 Å³, or 26% of a mean atom's volume. For the fixed cell's strain, 0.01 eV has been taken off its energy there. This state has no moments, and no run started with one on the solute.", "On Ta2 the Au would change the volume by +0.8 Å³, and has 4 Ge at 2.51 to 2.85 Å and 4 Ta at 2.89 to 2.92 Å. On Ta1 it would change the volume by +4.4 Å³, ends 0.70 Å off the site, and has 3 Ge at 2.61 to 2.66 Å and 5 Ta at 2.91 to 2.95 Å.", "No site between the atoms was calculated. Each cell was relaxed again after the Au had been pushed 0.3 Å off its place, so that no symmetry could hold it. That gained no more than 0.02 eV. A lower form may still have been missed. Zero-point motion and the entropy of vibrations are left out."]}, "run_times": {"this_property": ["Choice of a supercell: 3 s on 16 vCPUs (AMD EPYC).", "r²SCAN single point, 9 runs: from 12 s (12 atoms, 864 k-points) to 4.4 min (48 atoms, 6×6×6 k-mesh) on 16 vCPUs, summing to 15 min.", "r²SCAN relaxation in a fixed cell, 9 runs (48 atoms, 3×3×3 k-mesh): from 26 s (5 steps) to 3.0 min (6 steps) on 16 vCPUs, summing to 10 min.", "Together these used 6.7 vCPU-hours.", "Its runs, timed or not, include those on the perfect crystal, but not any shared ones behind its elements' energies and its competing phases."]}}